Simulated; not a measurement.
{"material": "amorphous Mg₃₉Al₃₅Si₂₆ oxide", "family": "silicate glasses and oxynitrides", "design": {"base": "Al", "second": "Mg", "second_percent": 39, "third": "Si", "third_percent": 26, "fourth": null, "fourth_percent": 0, "nitrogen": 0}, "nominal_atomic_percent": {"Al": 14.37, "Mg": 16.02, "O": 58.93, "Si": 10.68}, "method": "One cell of this glass, which learned potentials quenched from the melt and DFT then relaxed. One cell's values scatter about the glass's. Springs kept the hot anions from pairing. So fast a quench leaves more disorder than a real glass has, and the composition may really crystallise or unmix. VASP then calculated the cells in r²SCAN+rVV10 at one k-point, without spin. A cell counts as relaxed if no force is over 0.15 eV/Å. A learned potential proposes how the ions follow a strain or a field, and directions in which it slides are pinned. That can leave one cell's modulus a fifth too high. The moduli are Voigt's averages, an upper bound. Neighbours are counted within 1.32 times the cation's usual distance to its three nearest anions, and their means are over the cations. The mean bond length averages each kind of bond's median. The formation energy is from the elements' crystals and molecules, whose runs had their own cutoff and k-meshes, with no correction. The electrons' responses are plain r²SCAN's. The spectrum is of independent electrons on a finer mesh, with the empty bands raised by HSE06's shift. Tauc's line is fitted where α is 30,000 to 200,000 per cm, and no gap is given where it ends well below the cells' lowest transitions. The index is at 633 nm, from ε∞ in a finite field, with that spectrum's dispersion.", "check_against_measurements": {"summary": "Against measurements on dense films and bulk glasses of oxides and oxynitrides, this method's mean error, and its root-mean-square error in a change, were: density 1% low and 5% (45 cases); Young's modulus 18% low and 21% (29 cases); index 1% high and 3% (34 cases); dielectric constant κ 3% low and 37% (76 cases); Tauc gap 13% low and 23% (31 cases, and 1 with no value). Over amorphous materials of all sorts, they were 1% high and 2% for 50 bond lengths, and 1% high and 13% for 53 coordination numbers. No formation energy or thermal conductivity was compared.", "properties": {"density": {"bar": "met", "least_change_taken_as_resolved": "12%"}, "Young's modulus": {"bar": "missed, with an error in a change of 21% (23% among films), against a bar of 11% and 64% for predicting no change", "least_change_taken_as_resolved": "26%"}, "refractive index": {"bar": "missed, with an error in a change of 4.1% among films, against a bar of 3.5% and 19% for predicting no change", "least_change_taken_as_resolved": "7%"}, "dielectric constant κ": {"bar": "missed, with an error in a change of 37% (45% among films), against a bar of 15% and 90% for predicting no change", "least_change_taken_as_resolved": "45%"}, "Tauc gap": {"bar": "missed, with an error in a change of 23%, against a bar of 9% and 39% for predicting no change", "least_change_taken_as_resolved": "26%"}, "mean bond length": {"bar": "missed, with an error in a change of 2.7% among films, against a bar of 2% and 22% for predicting no change", "least_change_taken_as_resolved": "4%"}, "mean coordination number": {"bar": "missed, with an error in a change of 13% (15% among films), against a bar of 10% and 69% for predicting no change", "least_change_taken_as_resolved": "17%"}}}, "atoms_in_the_cell": {"Al": 14, "Mg": 16, "O": 59, "Si": 11}, "density_g_per_cm3": 3.053, "youngs_modulus_gpa": 132.883, "mean_coordination": 4.854, "mean_bond_length_angstrom": 1.886, "formation_energy_ev_per_atom": -3.064, "bulk_modulus_gpa": 107.799, "shear_modulus_gpa": 51.324, "failures": [], "structure_from_the_learned_potential": {"cubic_cell_side_angstrom": 10.356, "positions_angstrom": {"Al": [[8.846, 8.103, 0.562], [7.476, 5.238, 7.025], [7.981, 1.852, 4.247], [1.72, 0.502, 7.859], [9.759, 6.026, 9.01], [9.216, 9.27, 3.843], [6.473, 4.891, 4.242], [5.249, 2.842, 5.835], [0.88, 8.248, 9.458], [10.338, 1.331, 5.692], [2.689, 2.12, 5.788], [3.632, 9.314, 5.682], [9.348, 3.364, 9.314], [6.86, 8.355, 6.923]], "Mg": [[0.339, 5.055, 1.024], [4.307, 1.637, 10.197], [0.078, 8.615, 6.769], [8.918, 0.642, 1.239], [5.022, 0.225, 7.522], [4.658, 4.653, 8.498], [2.095, 3.733, 8.1], [5.73, 5.394, 1.4], [9.036, 6.881, 5.071], [8.904, 0.184, 8.591], [1.093, 8.945, 1.789], [2.507, 7.138, 7.606], [2.684, 0.96, 3.241], [0.266, 4.147, 4.503], [3.95, 7.43, 3.136], [5.269, 2.535, 3.043]], "O": [[6.338, 3.944, 7.336], [8.516, 8.032, 6.561], [8.232, 7.105, 9.407], [2.154, 8.096, 0.361], [2.99, 5.346, 6.954], [2.222, 1.21, 9.543], [2.317, 8.122, 5.829], [9.371, 2.755, 5.178], [0.48, 6.069, 4.905], [3.196, 0.358, 6.696], [9.482, 9.228, 2.088], [4.118, 1.985, 4.589], [3.978, 9.651, 3.97], [10.101, 1.778, 10.312], [7.501, 9.975, 0.318], [5.882, 6.474, 3.443], [1.82, 9.117, 8.249], [8.306, 2.177, 8.432], [8.694, 4.039, 0.469], [7.605, 7.183, 1.531], [8.43, 2.175, 2.456], [7.716, 5.484, 5.333], [7.058, 4.412, 2.529], [2.191, 3.781, 4.979], [0.112, 8.426, 4.729], [0.473, 4.417, 9.342], [10.293, 0.193, 7.154], [7.072, 9.65, 8.18], [6.466, 6.659, 7.614], [2.285, 5.44, 0.978], [1.427, 0.494, 1.685], [6.486, 0.745, 3.61], [6.622, 3.059, 4.587], [9.005, 0.418, 4.648], [1.853, 2.925, 1.27], [1.972, 7.921, 3.095], [3.419, 3.638, 9.702], [5.752, 8.833, 2.456], [4.935, 10.337, 9.464], [3.48, 6.445, 9.164], [4.369, 3.856, 1.798], [6.212, 1.576, 6.844], [1.48, 1.166, 4.736], [5.878, 2.472, 9.438], [1.33, 2.188, 7.096], [10.237, 6.85, 0.314], [4.841, 4.594, 5.095], [8.753, 4.84, 8.126], [4.45, 0.923, 2.01], [4.33, 6.809, 1.357], [3.861, 2.947, 6.996], [6.064, 5.369, 9.835], [2.99, 6.24, 4.417], [9.875, 9.283, 9.883], [7.861, 8.136, 3.981], [5.86, 8.016, 9.812], [9.811, 4.468, 2.708], [0.507, 7.062, 8.111], [5.233, 8.904, 6.377]], "Si": [[6.832, 7.668, 2.837], [3.129, 6.796, 0.321], [1.513, 7.313, 4.536], [5.25, 10.262, 3.046], [3.243, 4.959, 5.387], [6.72, 2.499, 8.11], [3.05, 3.988, 0.877], [1.292, 1.558, 0.475], [8.497, 3.771, 2.048], [6.312, 9.559, 9.672], [6.658, 6.73, 9.286]]}}, "structure_relaxed_by_dft": {"cubic_cell_side_angstrom": 10.318, "positions_angstrom": {"Al": [[8.807, 8.074, 0.561], [7.448, 5.211, 6.996], [7.956, 1.851, 4.249], [1.715, 0.499, 7.836], [9.728, 5.993, 8.979], [9.172, 9.246, 3.843], [6.444, 4.874, 4.226], [5.233, 2.829, 5.815], [0.88, 8.213, 9.423], [10.303, 1.343, 5.696], [2.679, 2.106, 5.76], [3.613, 9.29, 5.648], [9.317, 3.34, 9.276], [6.834, 8.322, 6.886]], "Mg": [[0.344, 5.04, 1.025], [4.288, 1.622, 10.172], [0.087, 8.575, 6.744], [8.868, 0.643, 1.247], [5.003, 0.213, 7.499], [4.607, 4.684, 8.426], [2.079, 3.71, 8.072], [5.715, 5.367, 1.387], [9.005, 6.852, 5.053], [8.864, 0.174, 8.557], [1.078, 8.912, 1.779], [2.512, 7.129, 7.575], [2.671, 0.974, 3.216], [0.264, 4.132, 4.491], [3.941, 7.402, 3.121], [5.263, 2.531, 3.029]], "O": [[6.304, 3.921, 7.31], [8.495, 7.998, 6.547], [8.204, 7.073, 9.37], [2.158, 8.086, 0.357], [2.988, 5.332, 6.935], [2.207, 1.224, 9.5], [2.304, 8.1, 5.803], [9.335, 2.76, 5.17], [0.488, 6.038, 4.916], [3.183, 0.364, 6.669], [9.433, 9.191, 2.088], [4.106, 1.97, 4.565], [3.956, 9.617, 3.938], [10.045, 1.777, 10.278], [7.462, 9.927, 0.334], [5.849, 6.452, 3.441], [1.825, 9.08, 8.214], [8.289, 2.161, 8.377], [8.663, 4.032, 0.461], [7.584, 7.137, 1.528], [8.406, 2.174, 2.46], [7.693, 5.461, 5.309], [7.027, 4.399, 2.52], [2.182, 3.762, 4.953], [0.107, 8.385, 4.702], [0.481, 4.392, 9.311], [10.255, 0.184, 7.136], [7.027, 9.612, 8.153], [6.433, 6.63, 7.579], [2.281, 5.435, 0.97], [1.414, 0.495, 1.679], [6.475, 0.737, 3.59], [6.601, 3.047, 4.572], [8.967, 0.419, 4.665], [1.844, 2.925, 1.265], [1.968, 7.887, 3.071], [3.422, 3.63, 9.66], [5.728, 8.801, 2.425], [4.879, 10.276, 9.434], [3.487, 6.434, 9.123], [4.357, 3.849, 1.802], [6.19, 1.556, 6.805], [1.471, 1.151, 4.713], [5.883, 2.408, 9.421], [1.308, 2.179, 7.057], [10.21, 6.831, 0.311], [4.827, 4.575, 5.078], [8.722, 4.813, 8.095], [4.436, 0.935, 1.984], [4.333, 6.781, 1.353], [3.84, 2.935, 6.969], [6.035, 5.322, 9.786], [2.984, 6.221, 4.401], [9.836, 9.253, 9.844], [7.818, 8.115, 3.977], [5.832, 7.971, 9.793], [9.774, 4.474, 2.705], [0.513, 7.027, 8.076], [5.206, 8.862, 6.339]], "Si": [[6.802, 7.637, 2.826], [3.13, 6.787, 0.318], [1.51, 7.282, 4.515], [5.231, 10.229, 3.022], [3.232, 4.939, 5.367], [6.699, 2.476, 8.078], [3.046, 3.984, 0.87], [1.275, 1.56, 0.472], [8.467, 3.766, 2.042], [6.268, 9.517, 9.649], [6.629, 6.691, 9.252]]}}, "run_times": ["melt and quench on the learned potential PET-MAD-S 1.6 (with VASP's single points, to correct its pressure), 6 runs (95 to 100 atoms): 5,306 to 6,016 s each on 4 vCPUs (AMD EPYC, Intel Xeon).", "r²SCAN+rVV10 relaxation in VASP, 6 runs (95 to 100 atoms): 283 to 353 s each on 16 vCPUs (AMD EPYC, Intel Xeon).", "r²SCAN response to a field in VASP, 4 runs (95 to 100 atoms): 682 to 1,550 s each on 16 vCPUs (AMD EPYC).", "r²SCAN+rVV10 force constants in VASP, 4 runs (95 to 100 atoms): 450 to 575 s each on 16 vCPUs (AMD EPYC, Intel Xeon).", "r²SCAN+rVV10 elastic constants in VASP, 6 runs (95 to 100 atoms): 548 to 1,102 s each on 16 vCPUs (AMD EPYC, Intel Xeon).", "HSE06 levels in VASP, 4 runs (95 to 100 atoms): 103 to 163 s each on 16 vCPUs (AMD EPYC, Intel Xeon).", "r²SCAN optical spectrum in VASP, 4 runs (95 to 100 atoms): 362 to 868 s each on 16 vCPUs (AMD EPYC, Intel Xeon)."]}